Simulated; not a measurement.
{"formula": "Sr3LaCo2O8", "space_group": "Cm", "property": "surface energy and band edges", "of": {"face": "(0 0 1)", "terminations": ["half a plane of O, with SrLaCoO2 at 1.34 Å beneath it as cut", "half a plane of O, with Sr2CoO2 at 1.35 Å beneath it as cut"]}, "method": {"name": "r²SCAN+U (U = 2.3 eV on Co) on a slab", "program": "dft"}, "notes": ["The cut leaves half of one plane on each side, and a face that ends in a whole plane can have very different values.", "The slab's two sides differ, so its energy and stress are their means, and any pair of numbers is in the order of the terminations.", "In the slab, the orbitals that have a U started from the crystal's own filling. The free atoms were slightly shaken. The outer ions' other fillings weren't searched, and one may lie lower.", "The slab is bare and stoichiometric. A learned potential (PET-OMat) chose its cut and starting positions, from which r²SCAN+U relaxed it, with its middle held.", "The remaining notes are on the crystal's structure and ground state.", "The crystal's structure is within 0.1 Å of space group Amm2.", "In our tests on oxides, the gap in r²SCAN with a U missed measured ones by 0.5 eV on average, and was about as often too wide as too narrow.", "r²SCAN+U can choose the wrong magnetic order, or give one to a crystal that really has none.", "With a U, an order of the d orbitals can distort a crystal far more than it really does."], "caution": "Some of these results are doubtful; see the notes after them.", "values": {"mean_surface_energy_J_per_m2": null, "ionisation_energy_eV": null, "electron_affinity_eV": null}, "structure": {"cell": {"a": 12.52, "b": 5.41, "c": 5.368, "beta": 90.03}, "sites": [["Sr", "2a", 0, 0, 0], ["Sr", "2a", 0.2135, 0, 0.4996], ["Sr", "2a", 0.4974, 0, 0.4985], ["La", "2a", 0.7159, 0, 0.9978], ["Co", "2a", 0.3586, 0, 0.9995], ["Co", "2a", 0.8585, 0, 0.4996], ["O", "2a", 0.0116, 0, 0.4974], ["O", "2a", 0.1946, 0, 0.9984], ["O", "2a", 0.5277, 0, 0], ["O", "2a", 0.6997, 0, 0.5016], ["O", "4b", 0.3541, 0.256, 0.2484], ["O", "4b", 0.3556, 0.2558, 0.7499]], "relaxed_in": "r²SCAN+U (U = 2.3 eV on Co)", "starting_structure": "a calculated one from the Materials Project", "slab": {"atoms": 56, "thickness_A": 10.7, "surface_cell": {"a": 5.41, "b": 12.52, "gamma": 90.0}}}, "ground_state": {"method": "r²SCAN+U", "program": "dft", "energy_above_hull_meV_per_atom": 0, "magnetic_order": "antiferromagnetic", "kind_of_order_is_decided_in_this_method": false}, "notes_on_the_results": {"notes": ["The slab, or the cell that it's set against, may not have kept the crystal's state of spins and orbitals. So its figures are unreliable, and none is given as a value.", "The cut breaks 17.7 Sr–O (2.61 to 2.70 Å), 5.9 Co–O (1.89 to 1.93 Å) and 5.9 La–O (2.56 to 2.71 Å) bonds per nm², for the two new faces together.", "The remaining notes are on the crystal's structure and ground state.", "The crystal's relaxation began in space group Amm2 with 14 atoms in the primitive cell, and didn't keep that symmetry."], "on_the_method": {"known_error": "None applies, since it gives no value."}}, "run_times": {"this_property": ["The learned potential PET-OMat, first guess at the structure, which DFT may not use (28 atoms): 12 s on 4 vCPUs (AMD EPYC).", "The learned potential PET-OMat, screening and relaxations of candidate slabs, 4 runs: from 79 s (at most 96 atoms, 1 face) to 5.1 min (at most 200 atoms, 5 faces) on 16 vCPUs, summing to 12 min.", "r²SCAN+U single point, with its SCF unconverged, 2 runs (56 atoms, 36 k-points, spin-polarised, cell with vacuum): 39 to 57 min each on 16 vCPUs (AMD EPYC).", "r²SCAN+U single point, out of memory (56 atoms, 36 k-points, spin-polarised, cell with vacuum): 8 s on 16 vCPUs (AMD EPYC).", "r²SCAN+U single point, out of memory (140 atoms, 44 k-points, spin-polarised, cell with vacuum): 2.4 min on 32 vCPUs (Intel Xeon).", "r²SCAN+U single point, 10 runs (spin-polarised): from 54 s (28 atoms, 126 k-points) to 30 min (140 atoms, 18 k-points, cell with vacuum) on 16 vCPUs (AMD EPYC), summing to 75 min.", "r²SCAN+U single point, 4 runs (140 atoms, spin-polarised, cell with vacuum): from 39 min (18 k-points) to 1.9 h (44 k-points) on 32 vCPUs, summing to 4.2 h.", "r²SCAN+U relaxation in a fixed cell, 8 runs (spin-polarised): from 6.4 min (28 atoms, 126 k-points, 12 steps) to 18 min (84 atoms, 10 k-points, cell with vacuum, 12 steps) on 16 vCPUs, summing to 91 min.", "r²SCAN+U single point with band energies (28 atoms, 60 k-points, bands at 1 k-point, spin-polarised): 41 s on 16 vCPUs (AMD EPYC).", "r²SCAN+U single point with band energies (28 atoms, 18 k-points, bands at 1 k-point, spin-polarised): 57 s on 4 vCPUs (Intel Xeon).", "HSE06 single point with band energies (28 atoms, 18 k-points, bands at 6 k-points, spin-polarised): 3.4 min on 16 vCPUs (AMD EPYC).", "Together these used 211 vCPU-hours.", "These runs were for 6 cuts of its faces together."]}}